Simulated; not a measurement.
{"formula": "Bi2SbS4I", "space_group": "C2/m", "property": "refractive index and optical absorption", "method": {"name": "r²SCAN+rVV10 by independent particles, moved to HSE06's gap, without excitons, local fields, phonons or spin–orbit coupling", "program": "dft", "known_error": "In our tests on 54 crystals with direct gaps over 1.2 eV, it missed the refractive index measured below the gap by 3% on average, while Abbe numbers were about a quarter too high, and absorption near the edge was often only half the measured."}, "notes": ["Local fields would lower the index and the absorption most for light polarised perpendicular to its layers. In our tests on four layered semiconductors, that index less the one within the layers was 0.2 to 0.6 too high, so a large birefringence may be half the real one, and a small one many times too small or of the wrong sign. If p, d or f levels of Bi, Sb and I form a band edge, spin–orbit coupling mixes them, which can shrink the spread between polarisations.", "The onsets share the error of HSE06's gap. In our tests on 56 compounds of Tl, Pb or Bi, HSE06 without spin–orbit coupling missed the measured gap by 0.5 eV on average, and was usually too wide.", "Coordinates of k are in the reciprocal axes of the conventional cell.", "The remaining notes are on the crystal's structure and ground state.", "The ground state's two gaps alone don't show whether spin–orbit coupling has inverted the bands.", "Without spin–orbit coupling, the gap in r²SCAN+rVV10 of a compound of Pb, Bi or Po can be far wider than the real one, as it is in PbTe and Bi₂Te₃.", "With spin–orbit coupling a gap in r²SCAN+rVV10 is usually too narrow, unless the bands are inverted, so it needn't be nearer the real one than the gap without."], "caution": "Some of these results are doubtful; see the notes after them.", "values": {"refractive_index_at_long_wavelengths": 3.67, "electronic_permittivity": 13.5, "refractive_index_at_589_nm": 4.59, "refractive_index_at_589_nm_by_polarisation": {"at 11° from c": 4.06, "along b": 4.88, "at 13° from a": 4.86}, "birefringence_at_long_wavelengths": 0.475, "birefringence_at_589_nm": 0.818, "abbe_number": null, "onset_of_direct_absorption_at_1_per_μm_eV": 1.23, "onset_above_band_gap_eV": 0.46, "onset_of_direct_absorption_at_10_per_μm_eV": 1.69, "direct_absorption_at_589_nm_per_μm": 21, "efficiency_of_an_ideal_solar_cell_0.5_μm_thick_by_direct_absorption_percent": 16.5}, "structure": {"cell": {"a": 12.906, "b": 3.971, "c": 9.054, "beta": 114.21}, "sites": [["Bi", "4i", 0.2152, 0, 0.7481], ["Sb", "2a", 0, 0, 0], ["S", "4i", 0.1665, 0, 0.3101], ["S", "4i", 0.3741, 0, 0.0593], ["I", "2d", 0, 0.5, 0.5]], "relaxed_in": "r²SCAN+rVV10", "starting_structure": "a calculated one from the Alexandria database"}, "ground_state": {"method": "r²SCAN+rVV10", "program": "dft", "energy_above_hull_meV_per_atom": 47, "magnetic_order": "none"}, "notes_on_the_results": {"notes": ["Every transition is moved up by 0.31 eV, which makes the least direct gap 1.20 eV, as in HSE06. The band gap in HSE06 is 0.77 eV, and without phonons nothing is absorbed between the two.", "The transition across r²SCAN+rVV10's least direct gap, at a point near k = (0.99, 0, −0.12), is allowed: its Kane energy 2|p|²/m is 1.15 eV, as a mean over polarisations.", "Some polarisation reaches 1 per μm at 1.20 eV, and at 1.52 eV all of them do, a spread of 0.32 eV. The first polarisation lies at 9° from a and the last nearly perpendicular to the ab plane, 90° apart.", "Up to 8 eV, the mean ε₂, smoothed by 0.1 eV, has a peak of 21 at 3.4 eV.", "Light of 589 nm lies above the direct gap, so the index there is the real part of a complex one, which we haven't tested and which can change fast with the wavelength. The mean index doesn't rise from 656 nm to 486, where it is 4.34 and 4.31, so it has no Abbe number.", "Sunlight (AM1.5G) offers 56.3 mA/cm² above the band gap of 0.77 eV, of which a film 500 nm thick on a mirror, with no reflection at its front, absorbs 37.4 by direct transitions. With only the radiative loss of a perfect absorber with that gap, a film's efficiency would be 16.5%. With so indirect a gap a real film also absorbs with a phonon's help, as silicon does, and could be far more efficient.", "Spin–orbit coupling, which is left out, narrows the least direct gap by 0.40 eV, and may move the onsets by as much. A solar cell's efficiency could be far from this one.", "Spin–orbit coupling may invert these bands, which would make this spectrum's edge false."]}, "run_times": {"this_property": ["HSE06 single point with band energies (8 atoms, 81 k-points, bands at 10 k-points): 38 s on 16 vCPUs (Intel Xeon).", "r²SCAN+rVV10 single point with independent-particle optics (8 atoms, 144 k-points, 82 bands, k·p interpolation between the k-points): 70 s on 4 vCPUs (Intel Xeon).", "r²SCAN+rVV10 single point with independent-particle optics (8 atoms, 144 k-points, 1 k-point for the optics, 13 empty bands): 47 s on 4 vCPUs (Intel Xeon).", "Together these used 18 vCPU-minutes."]}}